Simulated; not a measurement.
{"title": "Infrared bands before and after a step. Next cycle's ligand exchange, on α-cristobalite SiO₂(101) with 4.9 single silanols per nm²: first HfCl₄ binds at O–H and loses Cl as HCl; then H₂O replaces the grafted group's Cl with OH, releasing HCl (three times); and in this step SiH(NMe₂)₃ binds at the grafted group's O–H and loses NMe₂ as HNMe₂", "sort": "next cycle's ligand exchange", "process": "Steps of this sort occur in a precursor's half-cycle of atomic layer deposition. These molecules and this surface are one of many combinations that were calculated for comparison, and need not be a working process.", "equation": "Hf–O–H* + SiH(NMe₂)₃ → Hf–O–SiH(NMe₂)₂* + HNMe₂", "notation": "A star marks what is bound to the surface. The atoms before a grafted atom count the surface's hydrogens that its ligands have taken, and it may be bonded to more. NMe₂ is dimethylamido.", "surface": "α-cristobalite SiO₂(101) with 4.9 single silanols per nm², carrying the product of O–H* + HfCl₄ → O–HfCl₃* + HCl, and then of O–HfCl₃* + H₂O → O–HfCl₂(OH)* + HCl, and then of O–HfCl₂(OH)* + H₂O → O–HfCl(OH)₂* + HCl, and then of O–HfCl(OH)₂* + H₂O → O–Hf(OH)₃* + HCl. Its Hf atom is bonded to one O and one OH of the face's own", "molecules": ["HfCl₄, hafnium tetrachloride", "H₂O, water", "SiH(NMe₂)₃, tris(dimethylamino)silane (3DMAS)", "HNMe₂, dimethylamine"], "series": [{"series": "on α-cristobalite SiO₂(101) with 4.9 single silanols per nm²: first HfCl₄ binds at O–H and loses Cl as HCl; then H₂O replaces the grafted group's Cl with OH, releasing HCl (three times); and in this step a precursor of Si binds at the grafted group's O–H and loses NMe₂ as HNMe₂", "what_changes": "the rest of the precursor", "here": "SiH(NMe₂)₃"}, {"series": "on α-cristobalite SiO₂(101) with 4.9 single silanols per nm², at a grafted M–OH: SiH(NMe₂)₃ binds at O–H and loses NMe₂ as HNMe₂", "what_changes": "the hydroxide or amide that is grafted beneath", "here": "Hf(OH)₃"}], "method": {"structures": "The slab was cut from the bulk crystal, with two sheets of tetrahedra. Its lowest layers are held at the bulk's places, and their cut bonds are capped with H. Its top was annealed with the learned potential PET-MAD-S 1.6, and r²SCAN+rVV10 then chose among several forms. The cell has r²SCAN+rVV10's own lattice constants. A learned potential (or in a few steps a rule) proposed the step's product, and r²SCAN+rVV10 in our DFT code relaxed it and the surface before the step. Lower forms may exist. The periodic cell is 12.86 by 12.86 Å at 99°, with about 10 Å of vacuum along z. For this record each method relaxed all but the 40 held atoms again, in that same cell, by our quasi-Newton optimiser on VASP's forces, to 0.015 eV/Å unless a doubt says otherwise.", "dft": "Plane-wave PAW DFT in VASP 6.6.1, with a cutoff of 520 eV, the Γ point alone, Gaussian smearing of 0.01 eV, a dipole correction, and no spin unless a note says so. A value is r²SCAN+rVV10's unless it names another method.", "vibrations": "Each method's force constants are from central differences of its forces, at ±0.03 Å, or ±0.015 Å for an H on C, N, O, F or another H. Only the atoms whose positions are listed move: the added and the reacting groups, some other groups whose bond to H the step stretches, shortens or turns, and some of the atoms that hold them. The others are held in place, and atoms that a translation of the slab relates share their constants.", "bands": "A band gathers nearby modes with one assignment, and gives their summed intensity and their mean wavenumber, weighted by the intensities of r²SCAN+rVV10's modes. Another method's modes, and those with every moving H replaced by D, are matched by overlap, and left out where that is poor. Modes under 300 cm⁻¹ aren't given, nor the slab's own, nor most that are dark because like groups move out of phase. A band's coupling is the kinetic energy that the held neighbours would have as free masses, as a share of its own. It's stated from 4%, where the band is less sure, and the band is left out from 8%, or from 30% for a ligand's own motion. Some that are given still lie among the slab's own phonons, and would mix with them.", "assignments": "Our code makes the assignments, by each bond's share of the potential energy and the bends' kinetic energies. Shares are rough for bends, and for bonds in a ring or a bridge, so a name with a share under half is unsure too. “On” lists a group's bonded neighbours, and a dash says nothing of a bond's order. Symmetric and antisymmetric compare a bridge's bonds to like atoms, and otherwise the like bonds of the atom that is named first. A skeletal bend changes the directions of the named atom's bonds to heavy atoms. Its share is scaled down above 1100 cm⁻¹, where such motion is mostly recoil. A group is called hydrogen-bonded if its H points towards a C, N, O or F within 2.2 Å, and weakly so within 2.6 Å. Those limits are 2.3 and 2.9 Å for a heavier chalcogen or halogen, and 1.8 and 2.05 Å for a hydride. A force constant is the Cartesian one between the bond's two atoms, along the bond, and not a valence one.", "intensities": "An intensity is the usual double-harmonic one, per mole of cells, for only the named directions of the field. The normal one is from the slope of the whole cell's dipole, so it includes the slab's screening, and is that for a field in the vacuum. That slope is found from the forces in fields of ±0.1 V/Å in PBEsol, and otherwise from the displacements. The in-plane one sums both directions, from PBEsol's Born charges by perturbation theory, with no dipole correction. These are rough on so few k-points, and what their sum misses zero by is taken off the slab's own heavy atoms. ", "anharmonicity": "“With anharmonicity” is an estimate for stretches of H, which takes each bond as a Morse oscillator whose exponent is from DFT's forces at ±0.06 Å, with one exponent for all of a carbon's H. It's rough for hydrogen-bonded groups."}, "known_errors": ["Against 27 measured bands of groups on oxides and nitrides, mostly as powders or films, r²SCAN+rVV10's wavenumbers (with anharmonicity for stretches of H, and otherwise harmonic) are a median 1.5% off, or 27 cm⁻¹, with 11 too high. 25 are within 6%, and the worst is 9% off. Of 24 differences of 20 cm⁻¹ or more between like bands, 19 have the right sign, and their median error is 60%. 2 more measured bands couldn't be matched with a calculated one. 1 hadn't finished, and couldn't turn the verdict. That missed our marks, which were a median of 2.5%, nine in ten within 6%, four signs in five, and differences to 50%.", "Intensities weren't checked on surfaces. In 21 measured bands of 8 small gases, r²SCAN+rVV10's are a median 18% off, and lie between 0.7 and 1.6 times the measured ones, which are themselves unsure by 10 to 20%.", "On 10 structures, letting one more shell of atoms move moved the bands above 1200 cm⁻¹ by a median of under 0.1% (at most 0.9%), and moved or split the lower ones by a median 0.7% (at most 7.4%). The former's intensities of over 10 km/mol changed by a median of under 1% (at most 87%).", "On 10 structures, a cutoff of 800 eV with finer grids (or on a metal a finer k-mesh and semicore shells) moved the bands above 1200 cm⁻¹ by a median 0.4% (at most 0.9%), and moved or split the lower ones by a median 0.2% (at most 2.1%). The former's intensities of over 10 km/mol changed by a median 3% (at most 25%).", "Wavenumbers are unscaled, and are for this one structure at rest, with its periodic images moving in phase. Overtones, Fermi resonances, line widths, temperature, other conformers and sites, and coupling to groups that are held are all left out."], "before_the_step": {"moving_atoms": "HfSi₄H₆O₇", "modes_given": "21 of 54", "bands": [{"assignment": "O–H stretch of OH on Hf", "at": "O117", "modes": 1, "harmonic_per_cm": {"r²SCAN+rVV10": 3928, "rev-vdW-DF2": 3804, "PBEsol": 3828}, "with_anharmonicity_per_cm": 3743, "harmonic_with_D_per_cm": 2864, "bond_Å": {"r²SCAN+rVV10": 0.954, "rev-vdW-DF2": 0.964, "PBEsol": 0.964}, "force_constant_eV_per_Å2": 53.3}, {"assignment": "O–H stretch of OH on Hf", "at": "O114", "modes": 1, "harmonic_per_cm": {"r²SCAN+rVV10": 3852, "rev-vdW-DF2": 3728, "PBEsol": 3752}, "with_anharmonicity_per_cm": 3667, "harmonic_with_D_per_cm": 2806, "normal_intensity_km_per_mol": {"r²SCAN+rVV10": 0.3, "rev-vdW-DF2": 0.6, "PBEsol": 0.8}, "bond_Å": {"r²SCAN+rVV10": 0.959, "rev-vdW-DF2": 0.969, "PBEsol": 0.969}, "force_constant_eV_per_Å2": 51.2}, {"assignment": "O–H stretch of OH on Hf", "at": "O111", "modes": 1, "harmonic_per_cm": {"r²SCAN+rVV10": 3807, "rev-vdW-DF2": 3683, "PBEsol": 3709}, "with_anharmonicity_per_cm": 3623, "harmonic_with_D_per_cm": 2771, "bond_Å": {"r²SCAN+rVV10": 0.962, "rev-vdW-DF2": 0.973, "PBEsol": 0.973}, "force_constant_eV_per_Å2": 49.6}, {"assignment": "O–H stretch of OH on Hf and Si", "at": "O104", "modes": 1, "harmonic_per_cm": {"r²SCAN+rVV10": 3693, "rev-vdW-DF2": 3574, "PBEsol": 3541}, "with_anharmonicity_per_cm": 3501, "harmonic_with_D_per_cm": 2688, "bond_Å": {"r²SCAN+rVV10": 0.969, "rev-vdW-DF2": 0.979, "PBEsol": 0.982}, "force_constant_eV_per_Å2": 46.2}, {"assignment": "O–H stretch of hydrogen-bonded OH on Si", "at": "O97 O105", "modes": 2, "harmonic_per_cm": {"r²SCAN+rVV10": 3338, "rev-vdW-DF2": 3206, "PBEsol": 3069}, "range_per_cm": [3331, 3359], "by_field_per_cm": {"normal": 3355, "in_plane": 3336}, "with_anharmonicity_per_cm": 3072, "harmonic_with_D_per_cm": 2438, "bond_Å": {"r²SCAN+rVV10": 0.983, "rev-vdW-DF2": 0.995, "PBEsol": 1.004}, "force_constant_eV_per_Å2": 39.5, "hydrogen_bond": "1.77 Å from H to O"}, {"assignment": "bend of OH on Si", "at": "O105", "modes": 1, "harmonic_per_cm": {"r²SCAN+rVV10": 1087, "rev-vdW-DF2": 1073, "PBEsol": 1106}, "harmonic_with_D_per_cm": 808, "normal_intensity_km_per_mol": {"r²SCAN+rVV10": 34, "rev-vdW-DF2": 25, "PBEsol": 21}}, {"assignment": "Si–O stretch of O on Hf and Si", "at": "O98", "share_percent": 50, "mixed_with": "Hf–O stretch of O on Hf and Si (18%)", "modes": 1, "harmonic_per_cm": {"r²SCAN+rVV10": 1051, "rev-vdW-DF2": 1020, "PBEsol": 1036}, "harmonic_with_D_per_cm": 1046, "normal_intensity_km_per_mol": {"r²SCAN+rVV10": 380, "rev-vdW-DF2": 360, "PBEsol": 180}, "bond_Å": {"r²SCAN+rVV10": 1.608, "rev-vdW-DF2": 1.621, "PBEsol": 1.619}, "force_constant_eV_per_Å2": 26.6}, {"assignment": "bend of OH on Hf and Si", "at": "O104", "share_percent": 36, "mixed_with": "Si–O stretch of OH on Si (21%); bend of OH on Si (18%)", "modes": 2, "harmonic_per_cm": {"r²SCAN+rVV10": 1004, "rev-vdW-DF2": 980, "PBEsol": 972}, "range_per_cm": [996, 1015], "by_field_per_cm": {"normal": 996, "in_plane": 1005}, "normal_intensity_km_per_mol": {"r²SCAN+rVV10": 17, "rev-vdW-DF2": 16, "PBEsol": 230}, "in_plane_intensity_km_per_mol": {"PBEsol": 430}}, {"assignment": "Si–O stretch of OH on Si", "at": "O97 O105", "share_percent": 68, "modes": 2, "harmonic_per_cm": {"r²SCAN+rVV10": 949, "rev-vdW-DF2": 919, "PBEsol": 942}, "range_per_cm": [934, 960], "harmonic_with_D_per_cm": 956, "bond_Å": {"r²SCAN+rVV10": 1.615, "rev-vdW-DF2": 1.629, "PBEsol": 1.623}, "force_constant_eV_per_Å2": 28.1}, {"assignment": "Si–O stretch of OH on Hf and Si", "at": "O104", "share_percent": 47, "mixed_with": "torsion of OH on Si (17%)", "modes": 2, "harmonic_per_cm": {"r²SCAN+rVV10": 843, "rev-vdW-DF2": 821, "PBEsol": 845}, "range_per_cm": [839, 857], "by_field_per_cm": {"normal": 856, "in_plane": 841}, "normal_intensity_km_per_mol": {"r²SCAN+rVV10": 35, "rev-vdW-DF2": 29, "PBEsol": 55}, "in_plane_intensity_km_per_mol": {"PBEsol": 320}, "bond_Å": {"r²SCAN+rVV10": 1.668, "rev-vdW-DF2": 1.682, "PBEsol": 1.679}, "force_constant_eV_per_Å2": 19.9}, {"assignment": "torsion of OH on Si", "at": "O105", "share_percent": 76, "modes": 1, "harmonic_per_cm": {"r²SCAN+rVV10": 813, "rev-vdW-DF2": 798, "PBEsol": 870}, "normal_intensity_km_per_mol": {"r²SCAN+rVV10": 24, "rev-vdW-DF2": 25, "PBEsol": 4.4}, "in_plane_intensity_km_per_mol": {"PBEsol": 77}}, {"assignment": "Hf–O stretch of OH on Hf", "at": "O117", "share_percent": 75, "mixed_with": "motion of the slab's own bonds (16%)", "coupling_percent": 12, "modes": 1, "harmonic_per_cm": {"r²SCAN+rVV10": 702, "rev-vdW-DF2": 685, "PBEsol": 698}, "harmonic_with_D_per_cm": 677, "normal_intensity_km_per_mol": {"r²SCAN+rVV10": 98, "rev-vdW-DF2": 90, "PBEsol": 63}, "in_plane_intensity_km_per_mol": {"PBEsol": 100}, "bond_Å": {"r²SCAN+rVV10": 1.916, "rev-vdW-DF2": 1.925, "PBEsol": 1.915}, "force_constant_eV_per_Å2": 25.1}, {"assignment": "Hf–O stretch of OH on Hf", "at": "O114", "share_percent": 52, "mixed_with": "bend of OH on Hf (31%)", "coupling_percent": 4, "modes": 1, "harmonic_per_cm": {"r²SCAN+rVV10": 616, "rev-vdW-DF2": 609, "PBEsol": 617}, "normal_intensity_km_per_mol": {"r²SCAN+rVV10": 1.0, "rev-vdW-DF2": 1.1, "PBEsol": 1.7}, "in_plane_intensity_km_per_mol": {"PBEsol": 52}, "bond_Å": {"r²SCAN+rVV10": 1.987, "rev-vdW-DF2": 1.998, "PBEsol": 1.993}, "force_constant_eV_per_Å2": 17.2}, {"assignment": "Hf–O stretch of OH on Hf", "at": "O111 O114", "share_percent": 61, "mixed_with": "bend of OH on Hf (17%)", "modes": 2, "harmonic_per_cm": {"r²SCAN+rVV10": 546, "rev-vdW-DF2": 531, "PBEsol": 532}, "range_per_cm": [536, 552], "by_field_per_cm": {"normal": 538, "in_plane": 546}, "bond_Å": {"r²SCAN+rVV10": 2.016, "rev-vdW-DF2": 2.028, "PBEsol": 2.028}, "force_constant_eV_per_Å2": 15.1}, {"assignment": "bend of OH on Hf and Si", "at": "O104", "share_percent": 63, "coupling_percent": 8, "modes": 1, "harmonic_per_cm": {"r²SCAN+rVV10": 521, "rev-vdW-DF2": 499, "PBEsol": 546}}, {"assignment": "torsion of OH on Hf", "at": "O111", "share_percent": 76, "coupling_percent": 14, "modes": 1, "harmonic_per_cm": {"r²SCAN+rVV10": 429, "rev-vdW-DF2": 419, "PBEsol": 419}, "harmonic_with_D_per_cm": 328}], "strongest_left_out_for_their_coupling": ["bend of OH on Hf", "torsion of OH on Hf", "skeletal bend at Hf on five O", "Hf–O stretch of OH on Hf and Si", "Hf–O stretch of O on Hf and Si"]}, "after_the_step": {"moving_atoms": "HfSi₅C₄H₁₈N₂O₇", "modes_given": "62 of 111", "bands": [{"assignment": "O–H stretch of OH on Hf", "at": "O117", "modes": 1, "harmonic_per_cm": {"r²SCAN+rVV10": 3894, "rev-vdW-DF2": 3767, "PBEsol": 3787}, "with_anharmonicity_per_cm": 3709, "harmonic_with_D_per_cm": 2838, "bond_Å": {"r²SCAN+rVV10": 0.956, "rev-vdW-DF2": 0.967, "PBEsol": 0.967}, "force_constant_eV_per_Å2": 52.5}, {"assignment": "O–H stretch of OH on Hf", "at": "O111", "modes": 1, "harmonic_per_cm": {"r²SCAN+rVV10": 3814, "rev-vdW-DF2": 3688, "PBEsol": 3716}, "with_anharmonicity_per_cm": 3630, "harmonic_with_D_per_cm": 2776, "bond_Å": {"r²SCAN+rVV10": 0.962, "rev-vdW-DF2": 0.972, "PBEsol": 0.972}, "force_constant_eV_per_Å2": 49.8}, {"assignment": "O–H stretch of OH on Hf and Si", "at": "O104", "modes": 1, "harmonic_per_cm": {"r²SCAN+rVV10": 3690, "rev-vdW-DF2": 3571, "PBEsol": 3556}, "with_anharmonicity_per_cm": 3499, "harmonic_with_D_per_cm": 2686, "bond_Å": {"r²SCAN+rVV10": 0.969, "rev-vdW-DF2": 0.98, "PBEsol": 0.981}, "force_constant_eV_per_Å2": 46.2}, {"assignment": "O–H stretch of hydrogen-bonded OH on Si", "at": "O97 O105", "modes": 2, "harmonic_per_cm": {"r²SCAN+rVV10": 3193, "rev-vdW-DF2": 3059, "PBEsol": 2969}, "range_per_cm": [3190, 3211], "by_field_per_cm": {"normal": 3211, "in_plane": 3190}, "with_anharmonicity_per_cm": 2898, "harmonic_with_D_per_cm": 2335, "bond_Å": {"r²SCAN+rVV10": 0.99, "rev-vdW-DF2": 1.003, "PBEsol": 1.011}, "force_constant_eV_per_Å2": 36.4, "hydrogen_bond": "1.67 Å from H to O"}, {"assignment": "antisymmetric C–H stretch of CH₃ on N", "at": "C123 C139 C141", "modes": 3, "harmonic_per_cm": {"r²SCAN+rVV10": 3115, "rev-vdW-DF2": 3032, "PBEsol": 3034}, "range_per_cm": [3106, 3134], "with_anharmonicity_per_cm": 2987, "harmonic_with_D_per_cm": 2307, "normal_intensity_km_per_mol": {"r²SCAN+rVV10": 4.5, "rev-vdW-DF2": 3.4, "PBEsol": 2.5}, "in_plane_intensity_km_per_mol": {"PBEsol": 13}, "bond_Å": {"r²SCAN+rVV10": 1.091, "rev-vdW-DF2": 1.099, "PBEsol": 1.102}, "force_constant_eV_per_Å2": 30.4}, {"assignment": "antisymmetric C–H stretch of CH₃ on N", "at": "C121 C139 C141", "modes": 3, "harmonic_per_cm": {"r²SCAN+rVV10": 3053, "rev-vdW-DF2": 2969, "PBEsol": 2983}, "range_per_cm": [3046, 3070], "with_anharmonicity_per_cm": 2922, "harmonic_with_D_per_cm": 2261, "normal_intensity_km_per_mol": {"r²SCAN+rVV10": 18, "rev-vdW-DF2": 13, "PBEsol": 33}, "in_plane_intensity_km_per_mol": {"PBEsol": 32}, "bond_Å": {"r²SCAN+rVV10": 1.096, "rev-vdW-DF2": 1.104, "PBEsol": 1.106}, "force_constant_eV_per_Å2": 29.1}, {"assignment": "C–H stretch of CH₃ on N", "at": "C123", "modes": 1, "harmonic_per_cm": {"r²SCAN+rVV10": 3041, "rev-vdW-DF2": 2956, "PBEsol": 2965}, "with_anharmonicity_per_cm": 2915, "harmonic_with_D_per_cm": 2249, "normal_intensity_km_per_mol": {"r²SCAN+rVV10": 1.0, "rev-vdW-DF2": 1.0, "PBEsol": 1.1}, "in_plane_intensity_km_per_mol": {"PBEsol": 77}, "bond_Å": {"r²SCAN+rVV10": 1.096, "rev-vdW-DF2": 1.105, "PBEsol": 1.107}, "force_constant_eV_per_Å2": 29.0}, {"assignment": "antisymmetric C–H stretch of CH₃ on N", "at": "C121", "modes": 1, "harmonic_per_cm": {"r²SCAN+rVV10": 3010, "rev-vdW-DF2": 2924, "PBEsol": 2936}, "with_anharmonicity_per_cm": 2874, "harmonic_with_D_per_cm": 2229, "normal_intensity_km_per_mol": {"r²SCAN+rVV10": 0.3, "rev-vdW-DF2": 0.4, "PBEsol": 0.4}, "in_plane_intensity_km_per_mol": {"PBEsol": 49}, "bond_Å": {"r²SCAN+rVV10": 1.098, "rev-vdW-DF2": 1.107, "PBEsol": 1.109}, "force_constant_eV_per_Å2": 28.3}, {"assignment": "symmetric C–H stretch of CH₃ on N", "at": "C121 C123 C139 C141", "modes": 4, "harmonic_per_cm": {"r²SCAN+rVV10": 2973, "rev-vdW-DF2": 2892, "PBEsol": 2904}, "range_per_cm": [2960, 2984], "with_anharmonicity_per_cm": 2843, "harmonic_with_D_per_cm": 2137, "normal_intensity_km_per_mol": {"r²SCAN+rVV10": 90, "rev-vdW-DF2": 87, "PBEsol": 97}, "in_plane_intensity_km_per_mol": {"PBEsol": 200}, "bond_Å": {"r²SCAN+rVV10": 1.098, "rev-vdW-DF2": 1.107, "PBEsol": 1.108}, "force_constant_eV_per_Å2": 28.4}, {"assignment": "Si–H stretch of SiH on two N and O", "at": "Si119", "modes": 1, "harmonic_per_cm": {"r²SCAN+rVV10": 2223, "rev-vdW-DF2": 2158, "PBEsol": 2158}, "with_anharmonicity_per_cm": 2146, "harmonic_with_D_per_cm": 1600, "normal_intensity_km_per_mol": {"r²SCAN+rVV10": 55, "rev-vdW-DF2": 50, "PBEsol": 39}, "in_plane_intensity_km_per_mol": {"PBEsol": 42}, "bond_Å": {"r²SCAN+rVV10": 1.48, "rev-vdW-DF2": 1.491, "PBEsol": 1.495}, "force_constant_eV_per_Å2": 16.4}, {"assignment": "antisymmetric deformation of CH₃ on N", "at": "C121 C123 C139 C141", "modes": 8, "harmonic_per_cm": {"r²SCAN+rVV10": 1493, "rev-vdW-DF2": 1448, "PBEsol": 1424}, "range_per_cm": [1464, 1519], "harmonic_with_D_per_cm": 1071, "normal_intensity_km_per_mol": {"r²SCAN+rVV10": 19, "rev-vdW-DF2": 18, "PBEsol": 22}, "in_plane_intensity_km_per_mol": {"PBEsol": 96}}, {"assignment": "umbrella of CH₃ on N", "at": "C121 C123 C139 C141", "modes": 4, "harmonic_per_cm": {"r²SCAN+rVV10": 1441, "rev-vdW-DF2": 1403, "PBEsol": 1375}, "range_per_cm": [1429, 1462], "harmonic_with_D_per_cm": 1074, "normal_intensity_km_per_mol": {"r²SCAN+rVV10": 0.9, "rev-vdW-DF2": 0.9, "PBEsol": 3.8}, "in_plane_intensity_km_per_mol": {"PBEsol": 5.9}}, {"assignment": "rock of CH₃ on N", "at": "C121 C123", "share_percent": 45, "mixed_with": "antisymmetric deformation of CH₃ on N (22%); Si–N stretch of N on two C and Si (16%)", "modes": 1, "harmonic_per_cm": {"r²SCAN+rVV10": 1333, "rev-vdW-DF2": 1292, "PBEsol": 1287}, "harmonic_with_D_per_cm": 1266, "normal_intensity_km_per_mol": {"r²SCAN+rVV10": 1.0, "rev-vdW-DF2": 0.6, "PBEsol": 0.1}, "in_plane_intensity_km_per_mol": {"PBEsol": 96}}, {"assignment": "rock of CH₃ on N", "at": "C139 C141", "share_percent": 64, "modes": 1, "harmonic_per_cm": {"r²SCAN+rVV10": 1269, "rev-vdW-DF2": 1229, "PBEsol": 1220}, "normal_intensity_km_per_mol": {"r²SCAN+rVV10": 4.6, "rev-vdW-DF2": 4.6, "PBEsol": 7.3}, "in_plane_intensity_km_per_mol": {"PBEsol": 12}}, {"assignment": "antisymmetric N–C stretch of CH₃ on N", "at": "C121 C123", "modes": 1, "harmonic_per_cm": {"r²SCAN+rVV10": 1204, "rev-vdW-DF2": 1179, "PBEsol": 1204}, "harmonic_with_D_per_cm": 1197, "normal_intensity_km_per_mol": {"r²SCAN+rVV10": 62, "rev-vdW-DF2": 59, "PBEsol": 52}, "in_plane_intensity_km_per_mol": {"PBEsol": 11}, "bond_Å": {"r²SCAN+rVV10": 1.451, "rev-vdW-DF2": 1.455, "PBEsol": 1.448}, "force_constant_eV_per_Å2": 21.2}, {"assignment": "rock of CH₃ on N", "at": "C121 C123 C139 C141", "modes": 2, "harmonic_per_cm": {"r²SCAN+rVV10": 1170, "rev-vdW-DF2": 1134, "PBEsol": 1119}, "range_per_cm": [1166, 1176], "harmonic_with_D_per_cm": 939, "normal_intensity_km_per_mol": {"r²SCAN+rVV10": 0.0, "rev-vdW-DF2": 0.1, "PBEsol": 0.2}}, {"assignment": "antisymmetric N–C stretch of CH₃ on N", "at": "C139 C141", "share_percent": 48, "mixed_with": "rock of CH₃ on N (26%)", "modes": 1, "harmonic_per_cm": {"r²SCAN+rVV10": 1140, "rev-vdW-DF2": 1112, "PBEsol": 1134}, "bond_Å": {"r²SCAN+rVV10": 1.474, "rev-vdW-DF2": 1.478, "PBEsol": 1.469}, "force_constant_eV_per_Å2": 18.1}, {"assignment": "rock of CH₃ on N", "at": "C121 C123 C139 C141", "share_percent": 78, "modes": 3, "harmonic_per_cm": {"r²SCAN+rVV10": 1099, "rev-vdW-DF2": 1069, "PBEsol": 1053}, "range_per_cm": [1091, 1119], "harmonic_with_D_per_cm": 847, "normal_intensity_km_per_mol": {"r²SCAN+rVV10": 2.0, "rev-vdW-DF2": 7.6, "PBEsol": 4.8}, "in_plane_intensity_km_per_mol": {"PBEsol": 1.4}}, {"assignment": "bend of OH on Si", "at": "O105", "share_percent": 53, "mixed_with": "rock of CH₃ on N (33%)", "modes": 1, "harmonic_per_cm": {"r²SCAN+rVV10": 1092, "rev-vdW-DF2": 1080}}, {"assignment": "antisymmetric N–C stretch of CH₃ on N", "at": "C139 C141", "share_percent": 49, "mixed_with": "rock of CH₃ on N (33%)", "modes": 1, "harmonic_per_cm": {"r²SCAN+rVV10": 1066, "rev-vdW-DF2": 1035, "PBEsol": 1035}, "in_plane_intensity_km_per_mol": {"PBEsol": 2.0}, "bond_Å": {"r²SCAN+rVV10": 1.474, "rev-vdW-DF2": 1.479, "PBEsol": 1.469}, "force_constant_eV_per_Å2": 18.1}, {"assignment": "Si–O stretch of O on Hf and Si", "at": "O98", "share_percent": 34, "mixed_with": "bend of OH on Si (16%)", "modes": 1, "harmonic_per_cm": {"r²SCAN+rVV10": 1059, "rev-vdW-DF2": 1037}, "bond_Å": {"r²SCAN+rVV10": 1.604, "rev-vdW-DF2": 1.617, "PBEsol": 1.615}, "force_constant_eV_per_Å2": 27.0}, {"assignment": "bend of OH on Si", "at": "O97", "share_percent": 37, "mixed_with": "Si–O stretch of O on Hf and Si (17%)", "modes": 1, "harmonic_per_cm": {"r²SCAN+rVV10": 1042, "rev-vdW-DF2": 1017}}, {"assignment": "symmetric N–C stretch of CH₃ on N", "at": "C121 C123", "share_percent": 40, "mixed_with": "rock of CH₃ on N (29%); Si–N stretch of N on two C and Si (19%)", "modes": 1, "harmonic_per_cm": {"r²SCAN+rVV10": 1023, "rev-vdW-DF2": 992, "PBEsol": 999}, "bond_Å": {"r²SCAN+rVV10": 1.451, "rev-vdW-DF2": 1.456, "PBEsol": 1.448}, "force_constant_eV_per_Å2": 21.2}, {"assignment": "bend of OH on Hf and Si", "at": "O104", "share_percent": 73, "modes": 1, "harmonic_per_cm": {"r²SCAN+rVV10": 1015, "rev-vdW-DF2": 989, "PBEsol": 960}}, {"assignment": "Si–O stretch of OH on Si", "at": "O97 O105", "share_percent": 68, "modes": 2, "harmonic_per_cm": {"r²SCAN+rVV10": 969, "rev-vdW-DF2": 937, "PBEsol": 953}, "range_per_cm": [961, 974], "by_field_per_cm": {"normal": 963, "in_plane": 971}, "harmonic_with_D_per_cm": 966, "bond_Å": {"r²SCAN+rVV10": 1.613, "rev-vdW-DF2": 1.627, "PBEsol": 1.622}, "force_constant_eV_per_Å2": 28.2}, {"assignment": "symmetric N–C stretch of CH₃ on N", "at": "C139 C141", "share_percent": 53, "modes": 1, "harmonic_per_cm": {"r²SCAN+rVV10": 956, "rev-vdW-DF2": 927, "PBEsol": 945}, "normal_intensity_km_per_mol": {"r²SCAN+rVV10": 0.1, "rev-vdW-DF2": 0.0, "PBEsol": 3.7}, "bond_Å": {"r²SCAN+rVV10": 1.474, "rev-vdW-DF2": 1.478, "PBEsol": 1.469}, "force_constant_eV_per_Å2": 18.1}, {"assignment": "Si–O stretch of O on Hf and Si", "at": "O114", "share_percent": 55, "mixed_with": "symmetric N–C stretch of CH₃ on N (18%)", "modes": 1, "harmonic_per_cm": {"r²SCAN+rVV10": 937, "rev-vdW-DF2": 908, "PBEsol": 914}, "harmonic_with_D_per_cm": 934, "bond_Å": {"r²SCAN+rVV10": 1.622, "rev-vdW-DF2": 1.636, "PBEsol": 1.637}, "force_constant_eV_per_Å2": 27.0}, {"assignment": "torsion of OH on Si", "at": "O97", "share_percent": 51, "mixed_with": "bend of OH on Si (18%)", "modes": 1, "harmonic_per_cm": {"r²SCAN+rVV10": 919, "rev-vdW-DF2": 904, "PBEsol": 920}}, {"assignment": "bend of SiH on two N and O", "at": "Si119", "share_percent": 70, "modes": 1, "harmonic_per_cm": {"r²SCAN+rVV10": 874, "rev-vdW-DF2": 842, "PBEsol": 825}}, {"assignment": "Si–O stretch of OH on Hf and Si", "at": "O104", "modes": 1, "harmonic_per_cm": {"r²SCAN+rVV10": 849, "rev-vdW-DF2": 816, "PBEsol": 831}, "harmonic_with_D_per_cm": 862, "bond_Å": {"r²SCAN+rVV10": 1.668, "rev-vdW-DF2": 1.682, "PBEsol": 1.676}, "force_constant_eV_per_Å2": 20.0}, {"assignment": "torsion of OH on Si", "at": "O105", "share_percent": 54, "mixed_with": "bend of SiH on two N and O (33%)", "modes": 1, "harmonic_per_cm": {"r²SCAN+rVV10": 831, "rev-vdW-DF2": 820, "PBEsol": 860}, "harmonic_with_D_per_cm": 645, "normal_intensity_km_per_mol": {"r²SCAN+rVV10": 0.0, "rev-vdW-DF2": 3.9, "PBEsol": 7.0}}, {"assignment": "bend of SiH on two N and O", "at": "Si119", "share_percent": 53, "mixed_with": "torsion of OH on Si (33%)", "modes": 1, "harmonic_per_cm": {"r²SCAN+rVV10": 799, "rev-vdW-DF2": 769, "PBEsol": 758}}, {"assignment": "Hf–O stretch of OH on Hf", "at": "O117", "share_percent": 70, "mixed_with": "motion of the slab's own bonds (19%)", "coupling_percent": 13, "modes": 1, "harmonic_per_cm": {"r²SCAN+rVV10": 673, "rev-vdW-DF2": 655, "PBEsol": 662}, "harmonic_with_D_per_cm": 652, "bond_Å": {"r²SCAN+rVV10": 1.933, "rev-vdW-DF2": 1.942, "PBEsol": 1.935}, "force_constant_eV_per_Å2": 22.2}, {"assignment": "bend of OH on Hf", "at": "O111", "share_percent": 55, "coupling_percent": 6, "modes": 1, "harmonic_per_cm": {"r²SCAN+rVV10": 642, "rev-vdW-DF2": 633, "PBEsol": 636}, "harmonic_with_D_per_cm": 475}, {"assignment": "N–Si stretch of SiH on two N and O", "at": "Si119", "share_percent": 36, "mixed_with": "symmetric N–C stretch of CH₃ on N (16%)", "modes": 1, "harmonic_per_cm": {"r²SCAN+rVV10": 610, "rev-vdW-DF2": 590, "PBEsol": 594}, "harmonic_with_D_per_cm": 554, "bond_Å": {"r²SCAN+rVV10": 1.804, "rev-vdW-DF2": 1.82, "PBEsol": 1.814}, "force_constant_eV_per_Å2": 12.5}, {"assignment": "Hf–O stretch of O on Hf and Si", "at": "O114", "share_percent": 62, "mixed_with": "Hf–O stretch of OH on Hf (21%)", "coupling_percent": 4, "modes": 1, "harmonic_per_cm": {"r²SCAN+rVV10": 562, "rev-vdW-DF2": 543, "PBEsol": 545}, "harmonic_with_D_per_cm": 539, "normal_intensity_km_per_mol": {"r²SCAN+rVV10": 1.6, "rev-vdW-DF2": 1.1, "PBEsol": 0.2}, "bond_Å": {"r²SCAN+rVV10": 2.06, "rev-vdW-DF2": 2.072, "PBEsol": 2.067}, "force_constant_eV_per_Å2": 10.3}, {"assignment": "Hf–O stretch of OH on Hf", "at": "O111", "share_percent": 66, "mixed_with": "Hf–O stretch of O on Hf and Si (15%)", "coupling_percent": 5, "modes": 1, "harmonic_per_cm": {"r²SCAN+rVV10": 521, "rev-vdW-DF2": 501, "PBEsol": 507}, "harmonic_with_D_per_cm": 506, "bond_Å": {"r²SCAN+rVV10": 2.049, "rev-vdW-DF2": 2.062, "PBEsol": 2.06}, "force_constant_eV_per_Å2": 11.9}, {"assignment": "skeletal bend at SiH on two N and O", "at": "Si119", "share_percent": 40, "mixed_with": "skeletal bend at N on two C, Hf and Si (27%)", "modes": 1, "harmonic_per_cm": {"r²SCAN+rVV10": 477, "rev-vdW-DF2": 459, "PBEsol": 460}, "harmonic_with_D_per_cm": 453}, {"assignment": "skeletal bend at N on two C, Hf and Si", "at": "N140", "share_percent": 56, "modes": 1, "harmonic_per_cm": {"r²SCAN+rVV10": 424, "rev-vdW-DF2": 409, "PBEsol": 407}, "harmonic_with_D_per_cm": 371, "normal_intensity_km_per_mol": {"r²SCAN+rVV10": 1.6, "rev-vdW-DF2": 2.5, "PBEsol": 5.8}}, {"assignment": "torsion of CH₃ on N", "at": "C141", "share_percent": 43, "mixed_with": "skeletal bend at N on two C and Si (17%)", "modes": 1, "harmonic_per_cm": {"r²SCAN+rVV10": 307, "rev-vdW-DF2": 288, "PBEsol": 275}, "normal_intensity_km_per_mol": {"r²SCAN+rVV10": 1.2, "rev-vdW-DF2": 2.1, "PBEsol": 4.2}, "lower_modes": "Most of the intensity with this assignment is in modes under 300 cm⁻¹, which aren't given, if all three directions of the field are summed."}], "strongest_left_out_for_their_coupling": ["bend of OH on Hf and Si", "bend of OH on Hf", "skeletal bend at Hf on N and five O", "torsion of OH on Hf", "Si–N stretch of N on two C and Si", "skeletal bend at N on two C and Si"]}, "difference_spectrum": {"about": "r²SCAN+rVV10's harmonic spectrum of the moving groups alone, after the step less before, for a field along the normal, with Gaussian lines 20 cm⁻¹ wide at half height. These are its largest peaks above 1130 cm⁻¹ that come from the bands given, each as the km/mol of one line of the same height. A band that only shifts makes a loss beside a gain, though one of the two can be too low or too weak to be listed. Gases aren't included. Nor are any groups that were held, whose intensities can change by as much or more, as an adsorbate screens or turns them.", "peaks": [{"per_cm": 3928, "mostly": "O–H stretch of OH on Hf"}, {"per_cm": 3894, "mostly": "O–H stretch of OH on Hf"}, {"per_cm": 3805, "mostly": "O–H stretch of OH on Hf"}, {"per_cm": 3359, "mostly": "O–H stretch of hydrogen-bonded OH on Si"}, {"per_cm": 3331, "mostly": "O–H stretch of hydrogen-bonded OH on Si"}, {"per_cm": 3211, "mostly": "O–H stretch of hydrogen-bonded OH on Si"}, {"per_cm": 3046, "mostly": "antisymmetric C–H stretch of CH₃ on N"}, {"per_cm": 2981, "gain": 62, "mostly": "symmetric C–H stretch of CH₃ on N"}, {"per_cm": 2223, "gain": 55, "mostly": "Si–H stretch of SiH on two N and O"}, {"per_cm": 1487, "mostly": "antisymmetric deformation of CH₃ on N"}, {"per_cm": 1204, "gain": 62, "mostly": "antisymmetric N–C stretch of CH₃ on N"}, {"per_cm": 1140, "mostly": "antisymmetric N–C stretch of CH₃ on N"}], "held_groups": "By PBEsol's forces in fields of ±0.1 V/Å, and with each bond as a local mode, the held bonds' stretches' summed normal intensity goes from 32 to 31 km/mol for 4 O–H."}, "run_times": ["r²SCAN+rVV10 relaxation in VASP, after a rough warm-up in PBEsol, 2 runs (118 to 137 atoms): 1,662 to 2,145 s each on 32 vCPUs (AMD EPYC, Intel Xeon).", "r²SCAN+rVV10 force constants and dipole derivatives by finite differences in VASP, after a rough warm-up in PBEsol, 21 runs (118 to 137 atoms): 1,263 to 8,048 s each on 32 vCPUs (AMD EPYC).", "rev-vdW-DF2 relaxation in VASP, after a rough warm-up in PBEsol, 2 runs (118 to 137 atoms): 2,139 to 4,292 s each on 16 vCPUs (AMD EPYC, Intel Xeon).", "rev-vdW-DF2 force constants and dipole derivatives by finite differences in VASP, after a rough warm-up in PBEsol, 15 runs (118 to 137 atoms): 1,167 to 11,616 s each on 16 vCPUs (AMD EPYC).", "PBEsol relaxation in VASP, after a rough warm-up in PBEsol, 2 runs (118 to 137 atoms): 1,221 to 2,642 s each on 16 vCPUs (AMD EPYC, Intel Xeon).", "PBEsol force constants and dipole derivatives by finite differences in VASP, after a rough warm-up in PBEsol, 15 runs (118 to 137 atoms): 648 to 4,564 s each on 16 vCPUs (AMD EPYC, Intel Xeon).", "PBEsol Born charges by perturbation theory in VASP, after a rough warm-up in PBEsol, 2 runs (118 to 137 atoms): 6,245 to 8,817 s each on 16 vCPUs (AMD EPYC).", "PBEsol forces in two fields along the normal in VASP, after a rough warm-up in PBEsol, 2 runs (118 to 137 atoms): 444 to 493 s each on 16 vCPUs (AMD EPYC)."]}